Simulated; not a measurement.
{"series": "Permittivity and gap: perovskite SrTiO₃ with 3 Ba for Sr in 4 formula units, in the lowest arrangement found, as a (111) film under biaxial strain", "what_changes": "the strain", "about": "These values are gathered from the members' own records, and the series may have further members that aren't given here. A pair of members is compared in the methods that have both. The methods disagree on it if two put it in opposite orders, each by more than any stated margin, and it's otherwise too close to tell if one is within that margin. Signs are counted likewise. A percentage is null where the mean size is within the margin. Agreement between methods doesn't show that they're right.", "quantities": [{"quantity": "1000 over the static permittivity normal to the film", "methods_and_checks": ["DFT in VASP at 0 K, in small ordered cells, from structures that the learned potential PET-MAD proposed. Each functional has its own relaxations. A ferroelectric cell's permittivity is that of one frozen domain. So a dopant or strain that makes it more polar can lower it here, and yet raise it at room temperature, by bringing the Curie point nearer. No such permittivity has a check against measurements. Of the checks against measurements that bear on such cells, r²SCAN+rVV10 passed 2 and missed 4, as the members' records say. It missed the check of changes with doping and alloying. A doped cell is one arrangement in one shape of cell, either of which can decide the sign of a change. Undoped SrTiO₃ is slightly ferroelectric here in r²SCAN+rVV10 and PBEsol, but not in the LDA, so a change that undoes this can raise its permittivity. The real crystal isn't polar even when cold, because of its ions' quantum motion, which is left out here."], "members": [{"member": "−2%", "note": "By formal charges, its ions' shifts give a polarisation in µC/cm² of 16.9 in r²SCAN+rVV10, 16.8 in PBEsol and 8.4 in the LDA. Its own record lists a doubt.", "r²SCAN+rVV10": 14.3, "PBEsol": 12.3, "LDA": 3.0}, {"member": "0%", "note": "By formal charges, its ions' shifts give a polarisation in µC/cm² of 21.1 in r²SCAN+rVV10, 21 in PBEsol and 15.5 in the LDA. Its own record lists a doubt.", "r²SCAN+rVV10": 12.1, "PBEsol": 11.0, "LDA": 6.4}, {"member": "+2%", "note": "By formal charges, its ions' shifts give a polarisation in µC/cm² of 28.1 in r²SCAN+rVV10, 28.3 in PBEsol and 23.9 in the LDA. Its own record lists a doubt.", "r²SCAN+rVV10": 23.9, "PBEsol": 21.9, "LDA": 17.0}], "agreement": {"margin": 0.4, "all methods": {"on_each_member's_sign": {"agree": 3, "disagree": 0}, "on_each_pair's_order": {"agree": 2, "disagree": 1}}, "PBEsol against r²SCAN+rVV10": {"on_each_member's_sign": {"agree": 3, "disagree": 0}, "on_each_pair's_order": {"agree": 3, "disagree": 0}, "mean_difference": -1.7, "mean_absolute_difference_as_percent_of_the_mean_size": 10.1, "mean_absolute_difference_in_changes_between_members_as_percent_of_their_mean_size": 7.6}, "LDA against r²SCAN+rVV10": {"on_each_member's_sign": {"agree": 3, "disagree": 0}, "on_each_pair's_order": {"agree": 2, "disagree": 1}, "mean_difference": -7.97, "mean_absolute_difference_as_percent_of_the_mean_size": 47.5, "mean_absolute_difference_in_changes_between_members_as_percent_of_their_mean_size": 47.5}}}, {"quantity": "1000 over the mean static permittivity", "methods_and_checks": ["DFT in VASP at 0 K, in small ordered cells, from structures that the learned potential PET-MAD proposed. Each functional has its own relaxations. A ferroelectric cell's permittivity is that of one frozen domain. So a dopant or strain that makes it more polar can lower it here, and yet raise it at room temperature, by bringing the Curie point nearer. No such permittivity has a check against measurements. Of the checks against measurements that bear on such cells, r²SCAN+rVV10 passed 2 and missed 4, as the members' records say. It missed the check of changes with doping and alloying. A doped cell is one arrangement in one shape of cell, either of which can decide the sign of a change. Undoped SrTiO₃ is slightly ferroelectric here in r²SCAN+rVV10 and PBEsol, but not in the LDA, so a change that undoes this can raise its permittivity. The real crystal isn't polar even when cold, because of its ions' quantum motion, which is left out here."], "members": [{"member": "−2%", "note": "By formal charges, its ions' shifts give a polarisation in µC/cm² of 16.9 in r²SCAN+rVV10, 16.8 in PBEsol and 8.4 in the LDA. Its own record lists a doubt.", "r²SCAN+rVV10": 11.0, "PBEsol": 9.9, "LDA": 3.5}, {"member": "0%", "note": "By formal charges, its ions' shifts give a polarisation in µC/cm² of 21.1 in r²SCAN+rVV10, 21 in PBEsol and 15.5 in the LDA. Its own record lists a doubt.", "r²SCAN+rVV10": 14.1, "PBEsol": 12.7, "LDA": 7.3}, {"member": "+2%", "note": "By formal charges, its ions' shifts give a polarisation in µC/cm² of 28.1 in r²SCAN+rVV10, 28.3 in PBEsol and 23.9 in the LDA. Its own record lists a doubt.", "r²SCAN+rVV10": 23.6, "PBEsol": 21.1, "LDA": 15.6}], "agreement": {"margin": 0.4, "all methods": {"on_each_member's_sign": {"agree": 3, "disagree": 0}, "on_each_pair's_order": {"agree": 3, "disagree": 0}}, "PBEsol against r²SCAN+rVV10": {"on_each_member's_sign": {"agree": 3, "disagree": 0}, "on_each_pair's_order": {"agree": 3, "disagree": 0}, "mean_difference": -1.67, "mean_absolute_difference_as_percent_of_the_mean_size": 10.3, "mean_absolute_difference_in_changes_between_members_as_percent_of_their_mean_size": 11.1}, "LDA against r²SCAN+rVV10": {"on_each_member's_sign": {"agree": 3, "disagree": 0}, "on_each_pair's_order": {"agree": 3, "disagree": 0}, "mean_difference": -7.43, "mean_absolute_difference_as_percent_of_the_mean_size": 45.8, "mean_absolute_difference_in_changes_between_members_as_percent_of_their_mean_size": 9.5}}}, {"quantity": "the permittivity between fields of ±1 MV/cm normal to the film", "methods_and_checks": ["DFT in VASP at 0 K, in small ordered cells, from structures that the learned potential PET-MAD proposed. Each functional has its own relaxations. Of the checks against measurements that bear on such cells, r²SCAN+rVV10 passed none and missed 1, as the members' records say. A doped cell is one arrangement in one shape of cell, either of which can decide the sign of a change."], "members": [{"member": "−2%", "note": "The field switches it in every functional. Its own record lists a doubt.", "r²SCAN+rVV10": 367.0, "PBEsol": 372.0, "LDA": 303.0}, {"member": "0%", "note": "The field switches it in every functional. Its own record lists a doubt.", "r²SCAN+rVV10": 181.0, "PBEsol": 186.0, "LDA": 363.0}, {"member": "+2%", "note": "Its own record lists a doubt.", "r²SCAN+rVV10": 42.0, "PBEsol": 45.8, "LDA": 60.7}], "agreement": {"margin": 9.1, "all methods": {"on_each_member's_sign": {"agree": 3, "disagree": 0}, "on_each_pair's_order": {"agree": 2, "disagree": 1}}, "PBEsol against r²SCAN+rVV10": {"on_each_member's_sign": {"agree": 3, "disagree": 0}, "on_each_pair's_order": {"agree": 3, "disagree": 0}, "mean_difference": 4.6, "mean_absolute_difference_as_percent_of_the_mean_size": 2.3, "mean_absolute_difference_in_changes_between_members_as_percent_of_their_mean_size": 0.4}, "LDA against r²SCAN+rVV10": {"on_each_member's_sign": {"agree": 3, "disagree": 0}, "on_each_pair's_order": {"agree": 2, "disagree": 1}, "mean_difference": 45.6, "mean_absolute_difference_as_percent_of_the_mean_size": 44.9, "mean_absolute_difference_in_changes_between_members_as_percent_of_their_mean_size": 75.7}}}, {"quantity": "the gap, in eV", "methods_and_checks": ["DFT in VASP at 0 K, in small ordered cells, from structures that the learned potential PET-MAD proposed. Each functional has its own relaxations, but for the hybrids and any G₀W₀, which are on the r²SCAN+rVV10 structures. Of the checks against measurements that bear on such cells, HSE06 passed 1 and missed none, as the members' records say. A doped cell is one arrangement in one shape of cell, either of which can decide the sign of a change."], "members": [{"member": "−2%", "note": "Its own record lists a doubt.", "r²SCAN+rVV10": 2.47, "PBEsol": 2.05, "LDA": 1.85, "HSE06": 3.57, "dielectric-dependent hybrid": 3.5}, {"member": "0%", "note": "Its own record lists a doubt.", "r²SCAN+rVV10": 2.6, "PBEsol": 2.19, "LDA": 2.02, "HSE06": 3.71, "dielectric-dependent hybrid": 3.71}, {"member": "+2%", "note": "Its own record lists a doubt.", "r²SCAN+rVV10": 2.81, "PBEsol": 2.4, "LDA": 2.19, "HSE06": 3.93, "dielectric-dependent hybrid": 4.01}], "agreement": {"margin": 0.02, "all methods": {"on_each_member's_sign": {"agree": 3, "disagree": 0}, "on_each_pair's_order": {"agree": 3, "disagree": 0}}, "PBEsol against r²SCAN+rVV10": {"on_each_member's_sign": {"agree": 3, "disagree": 0}, "on_each_pair's_order": {"agree": 3, "disagree": 0}, "mean_difference": -0.413, "mean_absolute_difference_as_percent_of_the_mean_size": 15.7, "mean_absolute_difference_in_changes_between_members_as_percent_of_their_mean_size": 2.9}, "LDA against r²SCAN+rVV10": {"on_each_member's_sign": {"agree": 3, "disagree": 0}, "on_each_pair's_order": {"agree": 3, "disagree": 0}, "mean_difference": -0.607, "mean_absolute_difference_as_percent_of_the_mean_size": 23.1, "mean_absolute_difference_in_changes_between_members_as_percent_of_their_mean_size": 11.8}, "HSE06 against r²SCAN+rVV10": {"on_each_member's_sign": {"agree": 3, "disagree": 0}, "on_each_pair's_order": {"agree": 3, "disagree": 0}, "mean_difference": 1.11, "mean_absolute_difference_as_percent_of_the_mean_size": 42.3, "mean_absolute_difference_in_changes_between_members_as_percent_of_their_mean_size": 5.9}, "dielectric-dependent hybrid against r²SCAN+rVV10": {"on_each_member's_sign": {"agree": 3, "disagree": 0}, "on_each_pair's_order": {"agree": 3, "disagree": 0}, "mean_difference": 1.11, "mean_absolute_difference_as_percent_of_the_mean_size": 42.4, "mean_absolute_difference_in_changes_between_members_as_percent_of_their_mean_size": 50.0}}}]}